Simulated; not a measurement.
{"material": "amorphous Y₈₃Si₁₇ oxide", "nominal_atomic_percent": {"O": 61.32, "Si": 6.58, "Y": 32.11}, "how_its_cells_were_made": "The learned potential PET-MAD-S 1.6 cooled 6 melts of about 100 atoms (starting temperature 3600 to 4200 K) at 80 to 240 K/ps, with its pressure corrected to DFT's, to 45% of their starting temperature, and then to 300 K in a few ps. VASP, in r²SCAN+rVV10 without spin, then relaxed each glass's atoms and volume at 0 K. Springs kept the hot anions from pairing. So fast a quench leaves more disorder than a real glass has, and the composition may really crystallise or unmix.", "cell": "Number 2 of 6. One cell's values scatter about the glass's.", "atoms_in_the_cell": {"O": 60, "Si": 6, "Y": 32}, "structure": {"method": "A learned potential's quench, last relaxed in r²SCAN+rVV10 by our DFT code.", "cubic_cell_side_angstrom": 11.129, "positions_angstrom": {"O": [[1.74, 5.52, 4.33], [10.37, 4.35, 4.66], [9.28, 3.03, 1.45], [2.05, 10.76, 2.82], [8.99, 6.39, 0.99], [6.12, 7.66, 10.78], [1.01, 2.27, 9.28], [4.03, 6.28, 0.73], [3.13, 2.43, 6.44], [0.42, 4.97, 1.35], [10.27, 0.43, 7.8], [1.26, 7.53, 0.66], [0.33, 1.55, 3.57], [5.33, 7.4, 5.66], [9.71, 5.81, 8.64], [9.48, 1.23, 10.71], [2.92, 2.04, 3.62], [3.34, 7.93, 3.28], [2.89, 7.18, 8.64], [3.57, 0.92, 9.2], [4.9, 10.48, 5.84], [6.45, 0.62, 9.71], [7.06, 1.04, 2.51], [1.14, 10.35, 11.12], [1.49, 9.88, 8.2], [10.88, 8.24, 9.72], [1.68, 1.69, 1.26], [6.97, 4.79, 6.25], [9.8, 10.06, 2.14], [5.42, 9.28, 8.42], [6.54, 9.97, 1.16], [6.59, 7.17, 2.44], [6.03, 2.36, 4.93], [1.34, 10.68, 5.78], [6.05, 2.56, 8.05], [5.58, 4.11, 1.14], [10.89, 8.52, 6.53], [3.76, 9.43, 0.06], [3.64, 3.76, 10.59], [8.96, 3.13, 7.44], [10.36, 3.84, 10.35], [5.0, 10.6, 3.05], [1.2, 5.56, 6.96], [7.85, 3.22, 10.23], [2.32, 8.36, 5.97], [8.81, 1.28, 4.52], [8.67, 9.77, 9.19], [0.07, 7.52, 3.19], [6.09, 5.16, 9.68], [4.94, 1.21, 1.01], [3.08, 4.22, 1.94], [3.73, 5.24, 7.46], [7.26, 0.07, 6.88], [4.63, 4.8, 4.48], [7.62, 9.36, 4.56], [1.46, 5.13, 9.45], [7.32, 7.25, 7.9], [7.56, 4.33, 3.35], [8.86, 6.66, 4.31], [0.42, 2.41, 6.44]], "Si": [[1.21, 9.3, 6.69], [5.88, 0.15, 1.84], [1.76, 1.24, 2.82], [2.31, 5.73, 8.18], [4.08, 4.66, 0.74], [9.25, 2.83, 10.97]], "Y": [[8.2, 1.24, 8.44], [10.62, 10.64, 9.72], [2.04, 8.57, 10.07], [6.7, 0.28, 4.7], [6.56, 8.9, 6.51], [1.55, 3.37, 4.91], [6.9, 5.89, 0.6], [4.86, 8.31, 1.59], [11.0, 6.54, 5.11], [10.75, 6.23, 10.75], [3.41, 6.51, 5.39], [6.77, 9.65, 10.13], [1.42, 3.45, 11.1], [5.01, 3.1, 3.13], [9.63, 4.95, 2.63], [10.98, 3.84, 8.11], [8.54, 8.32, 2.92], [5.17, 0.34, 7.83], [9.44, 7.95, 8.17], [0.66, 9.25, 1.93], [5.64, 2.69, 10.22], [1.9, 1.18, 7.72], [5.2, 7.0, 8.87], [6.64, 6.06, 4.42], [10.52, 0.67, 5.71], [3.35, 9.87, 4.47], [9.3, 1.03, 2.39], [8.29, 3.36, 5.22], [2.01, 6.23, 2.28], [4.97, 3.59, 6.48], [7.73, 4.84, 8.28], [3.07, 0.34, 0.06]]}}, "density": {"method": "The volume that VASP's r²SCAN+rVV10 gave after the learned potential's quench.", "known_error": "It was 4% from the measured density (root mean square) in 45 oxide glasses and dense films.", "g_per_cm3": 4.79}, "thermal_conductivity": {"method": "Calculated by the harmonic theory of Allen and Feldman, in r²SCAN+rVV10 without spin, by our plane-wave PAW DFT code. That relaxed the cell's atoms again at its volume, to 0.003 eV/Å, and found its force constants by perturbation theory, at 500 eV and Γ. They were interpolated to 4×4×4 wavevectors, with the long-ranged forces of the Born charges. A mode's diffusivity sums its couplings to the others by the heat flux, and we gave that sum's delta function a Gaussian's standard deviation of 1.1 meV, which is four spacings of the lower half of the modes. The modes have Bose–Einstein statistics, and the structure is frozen at every temperature. Anharmonicity, the long free paths of sound waves, any electrons' heat and a film's interfaces are left out.", "known_error": "It usually reads low, and it failed its check on films. For about 55 bulk oxide glasses at room temperature, it gave a median 0.8 of the measured value, and 0.65 to 1.1 for eight in ten. About a quarter of those were measured as diffusivities, which we multiplied by our own heat capacities. For 19 oxide and nitride films the median was 0.8 too, but that range was 0.5 to 1.6, and it predicted the changes between one laboratory's films no better than assuming none. In–Zn and In–Ga–Zn oxides read 0.45 to 0.75, and no oxide of Hf or Zr could be checked. Other temperatures are nearly unchecked, and the cold values can be much lower still, as Si₃N₄'s was at 100 K.", "at_300_k_w_per_m_k": 0.866, "along_x_y_and_z_at_300_k_w_per_m_k": [0.868, 0.872, 0.86], "by_temperature_w_per_m_k": {"100 K": 0.479, "150 K": 0.642, "200 K": 0.749, "250 K": 0.819, "300 K": 0.866, "400 K": 0.924, "500 K": 0.955, "600 K": 0.973}}, "dielectric_response": {"method": "Perturbation theory in r²SCAN+rVV10 by our DFT code, on a shifted 2×2×2 mesh, with the ions' part from the harmonic modes at Γ. One soft mode can dominate that part in a cell.", "known_error": "These weren't themselves checked against measurements. In 356 oxide cells both constants were a median 2% above those of a method in VASP, whose static constant erred by about 25% against measured oxides. That one was 1.6 to 1.8 times too high for five of nine films with much La or Zr, and only 0.4 to 0.6 of the four highest measured constants, those of Nb₂O₅, SrTa₂O₆, LaLuO₃ and a bismuth borate.", "electronic_dielectric_constant": 3.67, "static_dielectric_constant": 17.6, "mean_born_charges_e": {"O": -2.28, "Si": 3.15, "Y": 3.68}}, "notes_on_the_results": {"remarks": ["2 of the 6 melts showed Bragg peaks at first, and ended amorphous only when cooled again, faster."]}, "run_times": ["r²SCAN+rVV10 relaxation, perturbation theory with a field and Allen–Feldman sums in our DFT code (98 atoms): 559 s on 16 vCPUs (AMD EPYC)."]}